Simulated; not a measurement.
{"formula": "Sr2CrWO6", "space_group": "I4/mmm", "property": "effective masses", "method": {"name": "r²SCAN+U without spin–orbit coupling or phonons, as the bare bands' conductivity masses, averaged over each edge's carriers at 300 K", "program": "The DFT code and BoltzTraP2 26.3.1", "known_error": "We have no test on magnets, whose masses depend strongly on the functional and the U."}, "notes": ["A carrier's mass is the harmonic mean over directions.", "The distance to the next band is the least at one k-point, among the states within 0.1 eV of the edge.", "Spin–orbit coupling on its heavy atoms can change the masses markedly.", "The moments are held in their order, which a real crystal may have lost at 300 K. Another order, even of nearly the same energy, can halve or double a heavy mass.", "Values are capped at 50 mₑ. A heavier mass is only rough, and the interpolation's noise can make it far too light.", "These masses can depend strongly on the U, and with the same U two codes differed by a quarter in one of our tests. Real carriers in such a crystal may hop as small polarons, which are left out.", "The remaining notes are on the crystal's structure and ground state.", "The gap in r²SCAN+U may be too narrow, but a U on Mo or W can also open a gap in a crystal that is really a metal.", "The magnetic orders were compared without spin–orbit coupling, which is strong on W, and can change which is lowest.", "r²SCAN+U can choose the wrong magnetic order, or give one to a crystal that really has none."], "caution": "Some of these results are doubtful; see the notes after them.", "values": {"electron_mass_mₑ": 2.1, "electron_masses_by_direction_mₑ": {"in the ab plane": 2.3, "along c": 1.8}, "electron_density_of_states_mass_mₑ": 6.8, "effective_density_of_conduction_states_at_300_K_per_cm3": 4.4e+20, "distance_to_the_next_conduction_band_of_its_spin_eV": 0.0, "hole_mass_mₑ": 1.4, "hole_masses_by_direction_mₑ": {"in the ab plane": 0.93, "along c": "over 50"}, "hole_density_of_states_mass_mₑ": 2.8, "effective_density_of_valence_states_at_300_K_per_cm3": 1.2e+20, "distance_to_the_next_valence_band_of_its_spin_eV": 1.61}, "structure": {"cell": {"a": 5.614, "c": 7.72}, "sites": [["Sr", "4d", 0, 0.5, 0.25], ["Cr", "2a", 0, 0, 0], ["W", "2b", 0, 0, 0.5], ["O", "4e", 0, 0, 0.2539], ["O", "8h", 0.2483, 0.2483, 0]], "relaxed_in": "r²SCAN+U (U = 1 eV on Cr and 3 eV on W)", "starting_structure": "a calculated one from the Materials Project"}, "ground_state": {"method": "r²SCAN+U", "program": "dft", "energy_above_hull_meV_per_atom": 18, "magnetic_order": "antiferromagnetic"}, "notes_on_the_results": {"notes": ["Two bands of one spin meet at the conduction bottom.", "Holes: 0.93 mₑ in the ab plane and 1900 along c, with a harmonic mean of 1.40. Their density-of-states mass, with all bands and valleys, is 2.84 mₑ. At the edge's own wavevector, the next band of its spin lies 1.65 eV lower. Among the states within 0.1 eV of the edge, that vertical distance falls to about 1.61 eV.", "The magnetic cell is twice as large as the crystal's primitive cell. That folds the bands, so the next band can be the same one, brought from another wavevector.", "The remaining notes are on the crystal's structure and ground state.", "The lowest calculated mixture of competing phases rests on the fitted energy of W, with which that metal's compounds are usually off by 0.1 eV for each of its atoms, and seldom by over 0.3. Alloys and other metal-rich compounds of W are left out in r²SCAN+U, and one of them might lower the mixture."]}, "run_times": {"this_property": ["r²SCAN+U single point with band energies, 7 runs (20 atoms, 150 k-points, spin-polarised): from 8 s (bands at 1 k-point) to 65 s (bands at 320 k-points) on 16 vCPUs (AMD EPYC), summing to 3.3 min.", "BoltzTraP2, band interpolation and Boltzmann transport (20 atoms, 10 bands, 489 irreducible k-points): 13 s on 4 vCPUs (AMD EPYC).", "Together these used 54 vCPU-minutes."]}}